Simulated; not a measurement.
{"subject": "A step of wet etching: the Ga–Sb bond of GaCl₂(H₂O)–SbH₂, attacked in water by HF, with 3 further water molecules", "context": "The cluster is a free molecule that stands for one site of GaSb, with no lattice to hold it. A metal starts with at most four neighbours here, fewer than it has in many solids, and so may react far more easily than its film. Its levels include its uptake of water, which is taken to be fast, so they aren't like for like with a nonmetal's. It can take up only the case's own few waters, which it shares with any second metal, so it may still have too few. The etchant is met in dilute HF. Clusters and etchants are crossed systematically, so this needn't be a workable etch, and one step's rate isn't a film's etch rate.", "cluster_smiles": "[OH2]->[Ga:1]([Cl])([Cl])[SbH2:2]", "etchant_smiles": "[FH:3]", "numbered_atoms": "1 is the centre, 2 leaves it, and 3 or an atom like it attacks. Protons on N, O, S and halogens are free to move, so the names are of the starting forms.", "total_charge": 0, "method": {"search": "A learned potential (OrbMol-v2), with a correction for the solvent that we fitted to DFT, searched at random for the complexes, intermediates and saddles, with protons passing directly or by way of the other molecules. It kept only paths on which the named etchant breaks the named bond, though a water may bind the centre too, and which leave the cluster's other bonds whole. So an attack by another of the molecules, on another bond or on a capping group may be faster. Most of that search ran on a quicker network that we taught to copy the potential, which then refined the lowest. A second search tried more of the waters on each metal, and other ways of sharing them and their protons, at the minima and saddles of the likelier paths, and a third did so again at those that then seemed to decide the barrier. DFT converged those that seemed clearly lower, and ωB97M-V chose among them. B3LYP-D4 binds each of a metal's ligands about 10 kJ/mol more weakly than ωB97M-V. That, and its liking for H₃O⁺, were then allowed for in choosing those forms, the paths and the side wells. All structures are closed shells, so no path by way of radicals, or of the solid's own electrons and holes, was searched.", "structures_and_vibrations": "B3LYP-D4 in PySCF, in a C-PCM continuum of water with SMD's radii (but at least 2 Å for metals), then converged the lowest candidates, followed each saddle downhill to both its ends by relaxations in short steps, and gave the vibrations, by differences of its forces. Its basis is def2-SVP on H to F, and def2-TZVP on heavier atoms without the main groups' f functions, with diffuse functions on N, chalcogens and halogens. Every structure, vibration and energy here is from DFT or beyond. ", "energies": "Final energies are single points by PySCF, in the def2-TZVPD basis with density fitting, in SMD's continuum of water at 25 °C, with SMD18's radii for Br and I and at least 2 Å for each metal. Elements past Kr have def2's scalar-relativistic core potentials, and there is no other relativity, no spin–orbit coupling and no counterpoise correction. The second continuum is C-PCM, with 1.2 times the van der Waals radii (1.32 Å for H, and at least 2.4 Å for metals) and no surface tensions. The values in a vacuum are on the same structures. There most ions with two or more negative charges don't bind their last electrons, which only the basis holds in. CCSD(T) is a composite estimate of its basis limit in a vacuum, with ωB97M-V's solvation energy added: Hartree–Fock in quadruple zeta, MP2's correlation extrapolated from triple and quadruple zeta (both by PySCF), and Psi4's DLPNO-CCSD(T) less its local MP2 in triple zeta, with its normal cut-offs, but for a tight one on pairs and looser ones on triples. The bases are jun-cc-pV(n+d)Z for H, B to F and Al to Cl, cc-pwCVnZ for the d block, and aug-cc-pwCVnZ less its highest diffuse shell for the heavier p block, with core potentials from Cu on. The d block's outer cores and the heavier p block's d shells are correlated, and other cores are frozen. On 14 small reactions of ours, the local approximation was 0.014 eV (0.6% of their mean size) from canonical CCSD(T) on average, and at most 0.04 eV (3%), and bound every complex a little too weakly.", "charges_and_bond_orders": "Charges, Wiberg's bond orders (both in intrinsic atomic orbitals) and frontier levels are ωB97M-V's in SMD. Atoms are numbered by their lines in that point's own structure, and angles are in degrees.", "free_energies": "A free energy adds to each method's energy the zero-point and thermal terms of a rigid rotor and harmonic oscillator, with Grimme's free-rotor entropy for soft modes, at 1 mol/L. Each state is the lowest arrangement that was found for it, with no symmetry number or entropy of conformers, so values are for one bond. Changes of conformer and of hydrogen bonds, the moves of protons away from an intermediate's centre or within the reactants' and products' complexes, and a metal's uptake of water are all taken to be fast.", "barriers_and_rates": "The barrier is the largest rise in free energy along the path, from the separate reactants, their complex, or any intermediate that is reached before that rise's top. B3LYP-D4, with estimated thermal terms, judges which minima off the path are so reached. But where such a minimum seemed deep enough to raise the barrier, and its way in lay within about 30 kJ/mol of that top, ωB97M-V at 25 °C settles it for all methods. Every method's barrier is along the path that is lowest by ωB97M-V, which needn't be its own lowest. Rates are Eyring's, with no tunnelling or recrossing. The continuum is that of pure water at 25 °C at every temperature, which is a rough stand-in for a hot or concentrated bath, and its own entropy is counted in the energy. Bringing molecules together costs a gas's entropy here, so a barrier from the separate reactants probably grows too fast with temperature, by roughly 15 kJ/mol in 100 K, and these rates give no reliable activation energy."}, "known_errors": "These calculations missed their check against measurements, in every method. On 31 measured rates of molecules in water, ωB97M-V's barriers are 13 kJ/mol (17%) off on average, which is over a hundredfold in rate. It orders 49 of 53 clearly different pairs of molecules' rates rightly, but its differences are about as far off as the measured ones are large. Against 19 etch rates of Si, Ge and their compounds, each taken as one site's barrier, it's 27 kJ/mol (30%) off, and orders only 16 of 21 clear pairs rightly, so it doesn't predict selectivities. Its 22 activation energies are 30 kJ/mol (51%) too low on average. No molecule tested an oxidation, fluoride's attack on Si, or any bond of Si or Ge but Si–O, and nothing tested HfO₂, ZrO₂, a low-k film or any III–V compound but AlN. For metals, ωB97M-V's barriers are 15 kJ/mol (29%) too low on average for eight exchanges on dissolved Al and Ga. Against nine etch rates of metals' oxides they are 44 (54%) too low, and order only 8 of 14 clear pairs rightly. In our own tests, three new searches in place of the one, with an earlier and less thorough way of following them up, moved 102 barriers by 4 kJ/mol (6%) on average, 13 of them by over 10, and by at most 26. Converging and vibrating the structures again in a triple-zeta basis on every atom moved 21 smaller cases' barriers by 1.2 kJ/mol (1.4%) on average, and by at most 4. The forces leave out the grid's response. Adding it, on a finer grid, moved 34 structures' free energies by 0.3 kJ/mol on average (0.4% of a typical barrier), and by at most 3.", "separate_reactants": {"about": "The zero of every level is the cluster alone at 1 mol/L, and the etchant together with its waters at 1 mol/L, each in the continuum. Its metal has taken up no more water there, so the other levels include any that it then binds.", "cluster": {"centre": "Ga2", "centre's_charge": 0.66, "centre's_neighbours": [{"atoms": "Ga2–Sb5", "group": "SbH₂, which leaves", "length_ang": 2.623, "bond_order": 1.0, "charge": 0.21}, {"atoms": "Ga2–O1", "group": "OH₂", "length_ang": 2.065, "bond_order": 0.36, "charge": -0.68, "hydrogen_bonds_accepted": 0, "angle_from_the_leaving_atom": 108}, {"atoms": "Ga2–Cl3", "group": "Cl", "length_ang": 2.251, "bond_order": 0.79, "charge": -0.45, "hydrogen_bonds_accepted": 0, "angle_from_the_leaving_atom": 119}, {"atoms": "Ga2–Cl4", "group": "Cl", "length_ang": 2.245, "bond_order": 0.8, "charge": -0.45, "hydrogen_bonds_accepted": 0, "angle_from_the_leaving_atom": 121}], "highest_filled_eV": -8.748, "lowest_empty_eV": 0.422}, "etchant_with_its_waters": {"molecules": "HF + 3 H₂O", "highest_filled_eV": -11.694}}, "mechanism": "binding first: the metal takes a new group, beside its waters or in place of one, and the bond breaks afterwards", "lowest_path_found": [{"point": "the reactants' complex", "molecules": "GaSbH₄OCl₂ + HF + 3 H₂O", "free_energy_at_25_C_kJ_per_mol": {"ωB97M-V": 5.4, "PBE0-D3(BJ)": -1.1, "r²SCAN-D4": -0.3, "LC-ωPBE-D3(BJ)": 2.6, "ωB97M-V in C-PCM": 6.2}, "energy_without_thermal_terms_by_ωB97M-V_kJ_per_mol": -47.9, "centre": "Ga2", "centre's_charge": 0.65, "centre's_neighbours": [{"atoms": "Ga2–Sb5", "group": "SbH₂, which leaves", "length_ang": 2.624, "bond_order": 1.0, "charge": 0.19}, {"atoms": "Ga2–O1", "group": "OH₂", "length_ang": 1.982, "bond_order": 0.44, "charge": -0.71, "hydrogen_bonds_accepted": 0, "angle_from_the_leaving_atom": 108}, {"atoms": "Ga2–Cl3", "group": "Cl", "length_ang": 2.248, "bond_order": 0.8, "charge": -0.45, "hydrogen_bonds_accepted": 0, "angle_from_the_leaving_atom": 124}, {"atoms": "Ga2–Cl4", "group": "Cl", "length_ang": 2.286, "bond_order": 0.73, "charge": -0.45, "hydrogen_bonds_accepted": 1, "angle_from_the_leaving_atom": 115}]}, {"point": "saddle 1", "what": "Between the two ends of its descents, Ga2–F6 forms and H14 moves from F6 to O9.", "unstable_mode_per_cm": "143i", "that_mode_mostly_changes": ["F6–H14", "O9–H14", "Ga2–F6"], "free_energy_at_25_C_kJ_per_mol": {"ωB97M-V": 35.1, "PBE0-D3(BJ)": 35.8, "r²SCAN-D4": 29.5, "LC-ωPBE-D3(BJ)": 35.6, "ωB97M-V in C-PCM": 39.9}, "energy_without_thermal_terms_by_ωB97M-V_kJ_per_mol": -19.0, "centre": "Ga2", "centre's_charge": 0.65, "centre's_neighbours": [{"atoms": "Ga2–Sb5", "group": "SbH₂, which leaves", "length_ang": 2.646, "bond_order": 0.97, "charge": 0.17}, {"atoms": "Ga2–O1", "group": "OH₂", "length_ang": 2.222, "bond_order": 0.28, "charge": -0.72, "hydrogen_bonds_accepted": 0, "angle_from_the_leaving_atom": 98}, {"atoms": "Ga2–Cl3", "group": "Cl", "length_ang": 2.258, "bond_order": 0.79, "charge": -0.45, "hydrogen_bonds_accepted": 0, "angle_from_the_leaving_atom": 125}, {"atoms": "Ga2–Cl4", "group": "Cl", "length_ang": 2.29, "bond_order": 0.72, "charge": -0.45, "hydrogen_bonds_accepted": 1, "angle_from_the_leaving_atom": 124}, {"atoms": "Ga2–F6", "group": "F", "length_ang": 2.187, "bond_order": 0.25, "charge": -0.56, "hydrogen_bonds_accepted": 1, "angle_from_the_leaving_atom": 90}], "other_changing_bonds": [{"atoms": "F6–H14", "length_ang": 1.17, "bond_order": 0.38}, {"atoms": "O9–H14", "length_ang": 1.179, "bond_order": 0.45}]}, {"point": "intermediate 1", "what": "an intermediate with the bond whole, and a new group other than water on the metal", "molecules": "GaSbH₂Cl₂F⁻ + H₃O⁺ + 3 H₂O", "free_energy_at_25_C_kJ_per_mol": {"ωB97M-V": 3.4, "PBE0-D3(BJ)": -2.2, "r²SCAN-D4": -6.4, "LC-ωPBE-D3(BJ)": 1.7, "ωB97M-V in C-PCM": 13.6}, "energy_without_thermal_terms_by_ωB97M-V_kJ_per_mol": -59.4, "centre": "Ga2", "centre's_charge": 0.68, "centre's_neighbours": [{"atoms": "Ga2–Sb5", "group": "SbH₂, which leaves", "length_ang": 2.63, "bond_order": 0.98, "charge": 0.16}, {"atoms": "Ga2–Cl3", "group": "Cl", "length_ang": 2.289, "bond_order": 0.72, "charge": -0.46, "hydrogen_bonds_accepted": 1, "angle_from_the_leaving_atom": 114}, {"atoms": "Ga2–Cl4", "group": "Cl", "length_ang": 2.255, "bond_order": 0.79, "charge": -0.45, "hydrogen_bonds_accepted": 0, "angle_from_the_leaving_atom": 122}, {"atoms": "Ga2–F6", "group": "F", "length_ang": 1.897, "bond_order": 0.45, "charge": -0.6, "hydrogen_bonds_accepted": 2, "angle_from_the_leaving_atom": 111}]}, {"point": "saddle 2", "what": "Between the two ends of its descents, H18 moves from O8 to Sb5.", "unstable_mode_per_cm": "502i", "that_mode_mostly_changes": ["O8–H18", "Sb5–H18"], "free_energy_at_25_C_kJ_per_mol": {"ωB97M-V": 78.3, "PBE0-D3(BJ)": 69.7, "r²SCAN-D4": 66.3, "LC-ωPBE-D3(BJ)": 62.8, "ωB97M-V in C-PCM": 90.9}, "energy_without_thermal_terms_by_ωB97M-V_kJ_per_mol": 28.6, "centre": "Ga2", "centre's_charge": 0.78, "centre's_neighbours": [{"atoms": "Ga2–Sb5", "group": "SbH₃, which leaves", "length_ang": 2.62, "bond_order": 0.86, "charge": 0.54}, {"atoms": "Ga2–Cl3", "group": "Cl", "length_ang": 2.223, "bond_order": 0.83, "charge": -0.42, "hydrogen_bonds_accepted": 0, "angle_from_the_leaving_atom": 117}, {"atoms": "Ga2–Cl4", "group": "Cl", "length_ang": 2.241, "bond_order": 0.78, "charge": -0.43, "hydrogen_bonds_accepted": 1, "angle_from_the_leaving_atom": 112}, {"atoms": "Ga2–F6", "group": "F", "length_ang": 1.853, "bond_order": 0.5, "charge": -0.61, "hydrogen_bonds_accepted": 1, "angle_from_the_leaving_atom": 108}], "other_changing_bonds": [{"atoms": "Sb5–H18", "length_ang": 1.791, "bond_order": 0.76}, {"atoms": "O8–H18", "length_ang": 1.517, "bond_order": 0.2}]}, {"point": "intermediate 2", "what": "an intermediate with the bond whole, and a new group other than water on the metal", "molecules": "GaSbH₇O₂Cl₂F + 2 H₂O", "free_energy_at_25_C_kJ_per_mol": {"ωB97M-V": 29.3, "PBE0-D3(BJ)": 48.5, "r²SCAN-D4": 30.0, "LC-ωPBE-D3(BJ)": 31.7, "ωB97M-V in C-PCM": 20.4}, "energy_without_thermal_terms_by_ωB97M-V_kJ_per_mol": -19.6, "centre": "Ga2", "centre's_charge": 0.99, "centre's_neighbours": [{"atoms": "Ga2–Sb5", "group": "SbH₃, which leaves", "length_ang": 3.265, "bond_order": 0.28, "charge": 0.46}, {"atoms": "Ga2–O1", "group": "OH₂", "length_ang": 2.098, "bond_order": 0.33, "charge": -0.69, "hydrogen_bonds_accepted": 0, "angle_from_the_leaving_atom": 81}, {"atoms": "Ga2–Cl3", "group": "Cl", "length_ang": 2.289, "bond_order": 0.71, "charge": -0.48, "hydrogen_bonds_accepted": 0, "angle_from_the_leaving_atom": 87}, {"atoms": "Ga2–Cl4", "group": "Cl", "length_ang": 2.285, "bond_order": 0.73, "charge": -0.48, "hydrogen_bonds_accepted": 0, "angle_from_the_leaving_atom": 86}, {"atoms": "Ga2–F6", "group": "F", "length_ang": 1.875, "bond_order": 0.47, "charge": -0.63, "hydrogen_bonds_accepted": 1, "angle_from_the_leaving_atom": 81}, {"atoms": "Ga2–O7", "group": "OH₂", "length_ang": 1.999, "bond_order": 0.4, "charge": -0.7, "hydrogen_bonds_accepted": 0, "angle_from_the_leaving_atom": 173}], "imaginary_modes_counted_as_real_per_cm": ["30i"]}, {"point": "saddle 3", "what": "Between the two ends of its descents, Ga2–Sb5 breaks.", "unstable_mode_per_cm": "61i", "that_mode_mostly_changes": ["Ga2–Sb5"], "free_energy_at_25_C_kJ_per_mol": {"ωB97M-V": 49.6, "PBE0-D3(BJ)": 58.9, "r²SCAN-D4": 49.2, "LC-ωPBE-D3(BJ)": 42.1, "ωB97M-V in C-PCM": 62.1}, "energy_without_thermal_terms_by_ωB97M-V_kJ_per_mol": 5.0, "centre": "Ga2", "centre's_charge": 0.95, "centre's_neighbours": [{"atoms": "Ga2–Sb5", "group": "SbH₃, which leaves", "length_ang": 2.972, "bond_order": 0.46, "charge": 0.54}, {"atoms": "Ga2–O1", "group": "OH₂", "length_ang": 1.992, "bond_order": 0.41, "charge": -0.72, "hydrogen_bonds_accepted": 0, "angle_from_the_leaving_atom": 83}, {"atoms": "Ga2–Cl3", "group": "Cl", "length_ang": 2.27, "bond_order": 0.74, "charge": -0.45, "hydrogen_bonds_accepted": 1, "angle_from_the_leaving_atom": 140}, {"atoms": "Ga2–Cl4", "group": "Cl", "length_ang": 2.218, "bond_order": 0.82, "charge": -0.43, "hydrogen_bonds_accepted": 0, "angle_from_the_leaving_atom": 107}, {"atoms": "Ga2–F6", "group": "F", "length_ang": 1.855, "bond_order": 0.51, "charge": -0.64, "hydrogen_bonds_accepted": 0, "angle_from_the_leaving_atom": 76}]}, {"point": "the products' complex", "molecules": "GaH₂OCl₂F + SbH₃ + 3 H₂O", "free_energy_at_25_C_kJ_per_mol": {"ωB97M-V": -5.3, "PBE0-D3(BJ)": 3.9, "r²SCAN-D4": -8.3, "LC-ωPBE-D3(BJ)": -11.3, "ωB97M-V in C-PCM": -1.4}, "energy_without_thermal_terms_by_ωB97M-V_kJ_per_mol": -45.6, "centre": "Ga2", "centre's_charge": 1.12, "centre's_neighbours": [{"atoms": "Ga2–Sb5", "group": "SbH₃, which leaves", "length_ang": 4.461, "bond_order": 0, "charge": 0.35}, {"atoms": "Ga2–O1", "group": "OH₂", "length_ang": 1.9, "bond_order": 0.5, "charge": -0.73, "hydrogen_bonds_accepted": 0}, {"atoms": "Ga2–Cl3", "group": "Cl", "length_ang": 2.19, "bond_order": 0.86, "charge": -0.41, "hydrogen_bonds_accepted": 0}, {"atoms": "Ga2–Cl4", "group": "Cl", "length_ang": 2.186, "bond_order": 0.87, "charge": -0.4, "hydrogen_bonds_accepted": 0}, {"atoms": "Ga2–F6", "group": "F", "length_ang": 1.825, "bond_order": 0.53, "charge": -0.6, "hydrogen_bonds_accepted": 1}]}], "barrier": {"at_25_C_kJ_per_mol": {"ωB97M-V": 78.3, "PBE0-D3(BJ)": 71.9, "r²SCAN-D4": 72.7, "LC-ωPBE-D3(BJ)": 62.8, "ωB97M-V in C-PCM": 90.9}, "range_over_the_methods_kJ_per_mol": 28.1, "that_range_as_percent_of_ωB97M-V's_barrier": 36, "by_ωB97M-V_it_runs": "from the separate reactants to saddle 2", "its_parts_by_ωB97M-V_kJ_per_mol": {"energy_in_a_vacuum": 9.8, "the_continuum": 18.7, "zero_point_energy": -3.4, "thermal_enthalpy": 0.2, "minus_T_times_entropy": 52.9}, "the_same_rise_by_the_structures'_B3LYP-D4_kJ_per_mol": 70.5}, "rates": [{"celsius": 25, "barrier_by_ωB97M-V_kJ_per_mol": 78.3, "log10_of_the_rate_per_second_with_1_mol_per_L_of_etchant": {"ωB97M-V": -0.9, "PBE0-D3(BJ)": 0.2, "r²SCAN-D4": 0.0, "LC-ωPBE-D3(BJ)": 1.8, "ωB97M-V in C-PCM": -3.1}}, {"celsius": 80, "barrier_by_ωB97M-V_kJ_per_mol": 88.5, "log10_of_the_rate_per_second_with_1_mol_per_L_of_etchant": {"ωB97M-V": -0.2, "PBE0-D3(BJ)": 1.0, "r²SCAN-D4": 1.5, "LC-ωPBE-D3(BJ)": 2.1, "ωB97M-V in C-PCM": -2.1}}], "net_reaction": {"about": "That bond's reaction with the neutral reagent, between separate molecules in the continuum with no explicit water, each at 1 mol/L but for water, which is pure. Against eight measured equilibria, ωB97M-V's net reactions are 28 kJ/mol (109%) too favourable for the four in which HF replaces a borate's OH, and 6 (47%) off on average for the rest. Against the NBS tables (Wagman et al., J. Phys. Chem. Ref. Data 11, Suppl. 2, 1982), ωB97M-V in SMD hydrates a lone HF 14 kJ/mol (43%) too weakly, and a water 4 kJ/mol (16%) too strongly, which by itself makes the side with HF too high.", "smiles": "F + [OH2]->[Ga]([Cl])([Cl])[SbH2] >> [OH2]->[Ga]([F])([Cl])[Cl] + [SbH3]", "free_energy_at_25_C_kJ_per_mol": {"ωB97M-V": -25.1, "PBE0-D3(BJ)": -12.3, "r²SCAN-D4": -28.3, "LC-ωPBE-D3(BJ)": -28.0, "CCSD(T)": -19.6, "ωB97M-V in C-PCM": -23.0}, "energy_without_thermal_terms_by_ωB97M-V_kJ_per_mol": -12.1}, "other_saddles_or_held_points": {"about": "These are the structures' own B3LYP-D4 energies, with no thermal terms, above the reactants' complex. None is on the paths above.", "list": [{"between": ["the reactants' complex", "an intermediate with the bond whole, and no new group other than water on the metal"], "is_a_saddle": true, "energy_kJ_per_mol": 85.1, "changing_bonds_ang": ["Sb–H 1.76", "F–H 1.49"]}, {"between": ["intermediate 2", "an intermediate with the bond whole, and no new group other than water on the metal"], "is_a_saddle": true, "energy_kJ_per_mol": 91.5, "changing_bonds_ang": ["Ga–F 2.43", "F–H 1.17", "O–H 1.18"]}]}, "starts_in_the_search": 9306, "series": ["GaCl₂(H₂O) bound to an element of group V, in which what changes is the group that leaves", "GaCl₂(H₂O)–SbH₂ with each etchant"], "structures_ang": {"the separate cluster": ["O -0.342 0.599 1.341", "Ga -0.370 -0.819 -0.159", "Cl 0.572 -2.568 0.899", "Cl -2.586 -1.185 -0.148", "Sb 0.808 0.188 -2.275", "H 0.518 1.045 1.445", "H -0.618 0.324 2.235", "H -0.066 1.654 -2.063", "H 2.084 0.763 -1.275"], "the reactants' complex": ["O 0.713 -0.575 -0.857", "Ga -1.017 -0.062 -1.677", "Cl -0.315 0.427 -3.756", "Cl -1.438 1.968 -0.715", "Sb -2.763 -1.944 -1.134", "F 1.962 1.981 2.044", "O 2.526 1.278 -0.542", "O 0.053 -1.613 1.534", "O -0.251 1.038 2.161", "H 0.570 -1.000 0.032", "H 1.412 0.149 -0.746", "H -3.958 -1.143 -2.077", "H -2.245 -2.858 -2.495", "H -0.768 -2.125 1.434", "H 2.348 2.035 -1.123", "H 2.395 1.619 0.370", "H -0.175 0.061 2.026", "H 0.654 -2.175 2.050", "H -0.720 1.361 1.364", "H 1.017 1.578 2.110"], "saddle 1": ["O 0.966 0.784 2.471", "Ga -0.712 0.907 1.020", "Cl -1.759 2.289 2.467", "Cl -1.127 -1.288 1.518", "Sb 0.680 1.706 -1.084", "F -2.545 0.902 -0.174", "O -0.771 -2.177 -1.584", "O 2.725 -0.827 1.215", "O -2.256 -0.147 -2.256", "H 1.679 0.215 2.072", "H 1.370 1.661 2.579", "H 2.000 2.225 -0.112", "H 1.384 0.145 -1.268", "H -2.405 0.395 -1.219", "H -1.201 -3.034 -1.737", "H -0.784 -2.057 -0.613", "H 3.663 -0.599 1.316", "H 2.509 -0.579 0.299", "H -1.741 0.442 -2.835", "H -1.674 -0.959 -2.075"], "intermediate 1": ["O -1.499 0.668 -1.699", "Ga 0.939 -0.688 1.666", "Cl -0.721 0.569 2.616", "Cl 1.487 -2.211 3.237", "Sb 2.766 0.706 0.388", "F -0.076 -1.751 0.467", "O -2.613 -1.085 -0.193", "O 0.441 -0.962 -2.102", "O -0.633 2.458 -0.060", "H -1.153 1.407 -1.078", "H -2.052 0.035 -1.106", "H 3.641 -0.728 0.022", "H 3.660 0.925 1.841", "H 0.407 -1.349 -1.198", "H -3.120 -0.737 0.557", "H -1.763 -1.407 0.187", "H -0.683 0.097 -1.954", "H 1.319 -0.556 -2.175", "H -0.661 2.009 0.810", "H 0.314 2.600 -0.227"], "saddle 2": ["O 2.634 -0.958 -0.089", "Ga -2.237 0.346 1.410", "Cl -3.624 0.546 3.135", "Cl -3.401 0.545 -0.494", "Sb -0.104 1.869 1.428", "F -1.689 -1.424 1.431", "O -0.483 -0.035 -2.251", "O 1.698 1.316 -1.268", "O 0.122 -2.056 -0.451", "H 0.914 0.919 -1.730", "H -0.309 -0.818 -1.676", "H -0.619 3.452 1.680", "H 0.723 1.565 2.864", "H 2.170 0.523 -0.899", "H 1.780 -1.444 -0.185", "H -1.318 0.326 -1.908", "H -0.532 -1.903 0.270", "H 0.961 1.714 -0.004", "H 0.027 -2.988 -0.700", "H 3.287 -1.496 -0.561"], "intermediate 2": ["O 1.262 0.219 0.065", "Ga -0.568 0.239 1.091", "Cl 0.682 0.770 2.933", "Cl -2.610 0.708 2.004", "Sb -0.419 3.403 0.302", "F -1.258 0.129 -0.649", "O -0.581 -1.744 1.345", "O 0.531 -1.005 -2.221", "O 0.492 -3.160 -0.542", "H -0.212 -2.047 2.192", "H 1.223 -0.240 -0.814", "H 0.950 4.197 -0.352", "H -1.504 4.125 -0.808", "H 0.540 -2.529 -1.297", "H -0.157 -2.314 0.613", "H 2.004 -0.163 0.562", "H -0.096 -3.873 -0.836", "H -0.309 -0.573 -1.948", "H -0.676 4.600 1.498", "H 0.706 -0.743 -3.137"], "saddle 3": ["O 0.177 -1.022 -1.058", "Ga -1.629 -0.840 -0.237", "Cl -2.475 -0.026 -2.179", "Cl -2.106 -2.985 0.062", "Sb -0.051 0.045 2.121", "F -2.851 0.063 0.828", "O 1.317 1.329 -1.136", "O -0.987 2.783 -1.300", "O 1.781 -2.651 0.275", "H 0.791 -1.639 -0.555", "H 0.656 -0.129 -1.109", "H 0.037 1.721 2.387", "H 1.599 -0.279 2.388", "H 2.044 -2.197 1.093", "H 1.719 1.502 -0.270", "H 0.534 1.934 -1.184", "H -1.000 3.492 -1.962", "H -1.581 2.095 -1.658", "H -0.589 -0.364 3.681", "H 2.615 -2.832 -0.187"], "the products' complex": ["O 1.498 0.315 -0.541", "Ga 1.523 -1.578 -0.373", "Cl 3.452 -2.135 0.502", "Cl 1.093 -2.485 -2.315", "Sb -2.768 -0.381 -0.139", "F 0.209 -2.020 0.814", "O -0.456 -0.337 2.848", "O 0.035 1.318 -2.437", "O 0.983 1.592 1.610", "H 1.311 0.843 0.324", "H 0.929 0.702 -1.288", "H -1.811 1.040 -0.019", "H -3.975 0.462 -1.032", "H -1.404 -0.145 2.777", "H 1.781 1.772 2.131", "H -0.289 -1.005 2.148", "H -0.866 0.989 -2.267", "H 0.273 0.952 -3.304", "H 0.450 0.947 2.148", "H -1.969 -0.846 -1.588"]}, "run_times": ["search by a learned potential (OrbMol-v2) plus a model of solvation, 5 runs (11 to 20 atoms): 125 to 1,054 s each on 16 vCPUs (AMD EPYC).", "convergence of saddles, with the descents to their ends, by B3LYP-D4 in C-PCM water, in PySCF, 7 runs (20 atoms): 398 to 1,227 s each on 8 vCPUs (AMD EPYC, Intel Xeon).", "relaxation of the lowest candidates by B3LYP-D4 in C-PCM water, in PySCF, 5 runs (20 atoms): 262 to 419 s each on 8 vCPUs (AMD EPYC, Intel Xeon).", "vibrations by B3LYP-D4 in C-PCM water, in PySCF, 7 runs (20 atoms): 456 to 582 s each on 16 vCPUs (AMD EPYC, Intel Xeon).", "def2-TZVPD single points in PySCF, in four functionals in SMD water, and in ωB97M-V also in C-PCM and a vacuum, 16 runs (2 to 20 atoms): 11 to 768 s each on 4 vCPUs (AMD EPYC, Intel Xeon).", "search by a learned potential (OrbMol-v2) plus a model of solvation, 4 runs (2 to 9 atoms): 11 to 201 s each on 4 vCPUs (AMD EPYC).", "relaxation of the lowest candidates by B3LYP-D4 in C-PCM water, in PySCF, 9 runs (2 to 11 atoms): 12 to 200 s each on 4 vCPUs (AMD EPYC, Intel Xeon).", "vibrations by B3LYP-D4 in C-PCM water, in PySCF, 6 runs (2 to 11 atoms): 7 to 282 s each on 4 vCPUs (AMD EPYC, Intel Xeon)."]}